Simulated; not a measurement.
{"formula": "NbVNiRh", "space_group": "Pmmm", "property": "Bader charges", "method": {"name": "r²SCAN, with Bader's analysis of the density", "program": "our DFT code", "known_error": "In our tests on over 100 crystals, our DFT code's and VASP's mean charges of an element differed by 0.01 e in the median, and by about 0.3 e at most, in perchlorates, where our DFT code's match a calculation with all the electrons."}, "notes": ["A Bader charge is not an oxidation state: in a salt it's usually smaller, and in an alloy it also counts how the atoms share the space.", "Our own script averages the atoms' charges, and gives any maximum of the density on a bond between two like atoms of a non-metal or metalloid to those atoms.", "Electrons between the atoms, as in an electride, count as an atom's unless the density has a maximum there.", "The remaining notes are on the crystal's structure and ground state.", "r²SCAN can give a metal moments that are too large, or that the real one lacks, and can choose the wrong order."], "values": {"mean_charges_e": {"Nb": 0.95, "V": 0.89, "Ni": -0.66, "Rh": -1.18}, "mean_basin_volumes_Å3": {"Nb": 13.5, "V": 10.4, "Ni": 13.4, "Rh": 17.8}}, "structure": {"cell": {"a": 3.808, "b": 3.794, "c": 3.816}, "sites": [["Nb", "1a", 0, 0, 0], ["V", "1d", 0.5, 0, 0.5], ["Ni", "1f", 0.5, 0.5, 0], ["Rh", "1g", 0, 0.5, 0.5]], "relaxed_in": "r²SCAN", "starting_structure": "a calculated one from the Alexandria database"}, "ground_state": {"method": "r²SCAN", "program": "our DFT code", "energy_above_hull_meV_per_atom": 71, "magnetic_order": "antiferromagnetic"}, "run_times": {"this_property": ["Our DFT code, r²SCAN single point with Bader charges (8 atoms, 1,872 k-points, spin-polarised): 89 s on 16 vCPUs (Intel Xeon)."]}}